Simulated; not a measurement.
{"formula": "SrMgSi", "space_group": "Pnma", "property": "point defect", "of": {"defect": "interstitial Si"}, "method": {"name": "r²SCAN supercell at one k-point, searched from several starting structures in PBEsol, corrected for its size, and set against HSE06's band edges", "program": "VASP 6.6.1, with our DFT code for the band edges and the permittivity, and pydefect 0.10.1 for the correction"}, "notes": ["Charges from +4 to 0 were calculated, in a supercell of 48 atoms whose images lie 11.5 Å apart. There, at one mean-value k-point, away from Γ, VASP relaxed 20 defect structures with PBEsol, and then, with r²SCAN, the best at each charge that the defect held. A relaxation stops, often at its first step in the second functional, once it is predicted to gain under 4 meV more in the first or 8 meV in the second, and that gain is counted. One that runs out of steps may have up to 50 meV left. The size correction (after Kumagai and Oba) uses a static permittivity of 24 to 30 by axis, from our DFT code's perturbation theory with r²SCAN. That functional gives this crystal a direct gap of only 0.27 eV, so the permittivity is a rough one, from a coarse k-mesh that avoids the points of high symmetry.", "Aligned by the mean electrostatic potential, HSE06's valence-band top lies 0.16 eV below r²SCAN's, and its conduction-band bottom 0.04 eV below r²SCAN's, whose gap is 0.23 eV with the supercell's settings. Unless it is said below, a deep level stays put while those edges move, so its depth changes by that edge's shift.", "The remaining notes are on the crystal's structure and ground state.", "A real form can lie above another if it is made at high pressure or temperature. DFT can also misrank two forms, as r²SCAN puts rutile above anatase, and hcp Co above bcc."], "caution": "Some of these results are doubtful; see the notes after them.", "values": {"host_band_gap_eV": 0.35, "stable_charges": [2, 0], "further_charges_may_be_stable": true, "transition_levels": [{"charges": "+2/0", "above_valence_band_eV": 0.1, "below_conduction_band_eV": 0.25}], "formation_energy_with_fermi_level_at_valence_band_top_eV": {"+2": 2.25, "+1": 2.49, "0": 2.46}, "formation_energy_with_fermi_level_in_mid_gap_eV": 2.46, "growth_for_these_energies": {"favours_the_defect": "most", "chemical_potentials_from_elements_at_0_K_eV": {"Si": -0.24}, "in_equilibrium_with": ["solid SrMgSi₂ from the Materials Project"]}, "opposite_growth": {"chemical_potentials_from_elements_at_0_K_eV": {"Si": -1.18}, "in_equilibrium_with": ["solid SrMg₂ from the Materials Project", "solid Sr₂Si from the Materials Project"], "adds_to_formation_energy_eV": 0.93}}, "structure": {"cell": {"a": 7.82, "b": 4.597, "c": 8.476}, "sites": [["Sr", "4c", 0.0139, 0.25, 0.1843], ["Mg", "4c", 0.1427, 0.25, 0.5646], ["Si", "4c", 0.2824, 0.25, 0.8923]], "relaxed_in": "r²SCAN", "starting_structure": "a calculated one from the Materials Project"}, "ground_state": {"method": "r²SCAN", "program": "our DFT code", "energy_above_hull_meV_per_atom": 12, "magnetic_order": "none"}, "notes_on_the_results": {"notes": ["The level (+2/0) takes more than one electron at once (negative U), and there the charge +1 lies 0.13 eV higher.", "At a charge of +2, it has 3 Si at 2.36 to 2.54 Å and 3 Mg at 2.49 to 2.79 Å, and one Mg atom has moved 1.4 Å away from it. At a charge of 0, with two unpaired electrons and 32% of the atoms' spin on one Si, it has 1 Si at 2.21 Å and 1 Mg at 2.50 Å, and one Si atom has moved 0.8 Å away from it.", "From its element at 0 K, whatever else that would form, it costs 0.24 eV less.", "The spin isn't settled, since with no unpaired electrons the charge of 0 lies only about 0.06 eV higher than with two. No run was made at a negative charge, since the search stops where PBEsol shows no level of the defect's own for more electrons, so such a state isn't ruled out. That near the valence-band top, and at so high a charge, (+2/0) may not lie in the gap at all, given the error of the correction for the cell's size.", "The level (+2/0) lies inside r²SCAN's own valence band, and would leave the gap if it moved with that edge to HSE06's. Each charge's spin was chosen at a k-point that splits degenerate levels, and in PBEsol unless another came close there, so a higher one may be the true one. Only its likeliest places were calculated, so a lower one may have been missed. Only the nearest neighbours are listed, so longer bonds may be left out.", "The remaining notes are on the crystal's structure and ground state.", "The crystal lies 12 meV per atom above another structure of this formula, one built by analogy with a form of BaMgSi, in space group P4/nmm.", "In r²SCAN, a gap as narrow as this crystal's is often half the real one, or less."], "on_the_method": {"known_error": "This sort of defect wasn't checked systematically, but donors' levels deeper than 0.1 eV were 0.4 eV from measured ones on average, and anion vacancies' 0.6 eV; formation energies were 0.5 eV off for Schottky and Frenkel pairs, nearly all in halides, and a like calculation of neutral oxygen vacancies was 0.8 eV off."}}, "run_times": {"this_property": ["Our DFT code, r²SCAN single point (12 atoms, 45 k-points): 5 s on 4 vCPUs (AMD EPYC).", "Our DFT code, HSE06 single point with band energies, 2 runs (12 atoms, 54 k-points, bands at 4 k-points): 80 to 91 s each on 16 vCPUs (Intel Xeon).", "Our DFT code, r²SCAN single point with band energies (12 atoms, 72 k-points, bands at 4 k-points): 7 s on 4 vCPUs (AMD EPYC).", "Our DFT code, r²SCAN DFPT permittivity and Born charges with their ground state (12 atoms, 45 k-points): 98 s on 16 vCPUs (Intel Xeon).", "Our DFT code, r²SCAN DFPT Γ-point phonons with their ground state (12 atoms, 45 k-points): 7.0 min on 16 vCPUs (Intel Xeon).", "pydefect, finite-size charge corrections, 15 runs: 2 to 3 s each on 4 vCPUs, summing to 33 s.", "Its runs, timed or not, include those on the perfect crystal, and any on an element, but not those behind its hull of competing phases."]}}